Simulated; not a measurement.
{"formula": "Ba2NdPaAs4", "space_group": "P2/m", "property": "band gap", "method": {"name": "HSE06, without phonons or spin–orbit coupling", "program": "our DFT code", "known_error": "We have no test on a narrow gap among heavy atoms with 4f electrons in the core, and in our tests on 56 compounds of Tl, Pb or Bi, HSE06 without spin–orbit coupling missed the measured gap by 0.5 eV on average, and was usually too wide."}, "notes": ["Spin–orbit coupling, which is left out, splits the 5f bands of protactinium, and may change this gap markedly.", "Real 4f levels can lie within the gap, and absorb light below it.", "The gap with spin–orbit coupling isn't calculated, since our PAW files with 4f electrons in the core are only scalar-relativistic.", "Coordinates of k are in the reciprocal axes of the conventional cell.", "The remaining notes are on the crystal's structure and ground state.", "Few compounds of Pa have been made, so a missing competing phase is likelier than usual.", "Nd is calculated as trivalent, with its 4f electrons held in the core, so their moment and levels are left out. Its PAW file is pslibrary's, regenerated with an added f projector that was set by agreement with VASP.", "Spin–orbit coupling, which is left out, splits the 5f bands of protactinium, and may change the band gap markedly."], "caution": "The crystal's structure or ground state is in some doubt; see the notes after the results.", "values": {"band_gap_eV": 0.38, "gap_type": "indirect", "valence_top_at": "zone-boundary point k = (0.5, 0, −0.5)", "conduction_bottom_at": "Γ", "least_direct_gap_eV": 0.5, "least_direct_gap_at": "Γ", "band_gap_with_spin_orbit_eV": null}, "structure": {"cell": {"a": 7.504, "b": 4.364, "c": 7.868, "beta": 108.59}, "sites": [["Ba", "1a", 0, 0, 0], ["Ba", "1e", 0.5, 0.5, 0], ["Nd", "1f", 0, 0.5, 0.5], ["Pa", "1g", 0.5, 0, 0.5], ["As", "2m", 0.2537, 0, 0.7108], ["As", "2n", 0.2773, 0.5, 0.2942]], "relaxed_in": "r²SCAN+rVV10", "starting_structure": "a calculated one from the Alexandria database"}, "ground_state": {"method": "r²SCAN+rVV10", "program": "our DFT code", "energy_above_hull_meV_per_atom": 4, "band_gap_eV": 0.22, "magnetic_order_without_4f_moments": "none"}, "notes_on_the_results": {"notes": ["The remaining notes are on the crystal's structure and ground state.", "A further run in VASP shows that spin–orbit coupling may open, close or invert a gap in the ground state."]}, "run_times": {"this_property": ["Our DFT code, HSE06 single point with band energies, 2 runs (8 atoms, 54 k-points): 1.9 min (bands at 2 k-points) and 3.0 min (bands at 5 k-points) on 16 vCPUs."]}}